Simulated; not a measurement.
{"formula": "Al2O3", "space_group": "Pbcn", "property": "point defect", "of": {"defect": "Cl on O's site", "site": ["O", "8d", 0.1541, 0.393, 0.3981]}, "method": {"name": "r²SCAN supercell at one k-point, searched from several starting structures in PBEsol, corrected for its size, and set against HSE06's band edges", "program": "VASP 6.6.1, with our DFT code for the band edges and the permittivity, and pydefect 0.10.1 for the correction", "known_error": "Twenty donors' levels were 0.15 eV from measured ones on average, but the seven deeper than 0.1 eV were 0.4 off and the worst 1.4; formation energies were 0.5 eV off for Schottky and Frenkel pairs, nearly all in halides, and a like calculation of neutral oxygen vacancies was 0.8 eV off."}, "notes": ["Charges from +1 to −1 were calculated, in a supercell of 80 atoms whose images lie 9.6 Å apart. There, at one mean-value k-point, away from Γ, VASP relaxed twelve defect structures with PBEsol, and then, with r²SCAN, the best at each charge that the defect held. A relaxation stops, often at its first step in the second functional, once it is predicted to gain under 4 meV more in the first or 8 meV in the second, and that gain is counted. One that runs out of steps may have up to 50 meV left. The size correction (after Kumagai and Oba) uses a static permittivity of 9.9 to 13.8 by axis. Of two sites it is on the one that is lowest at a charge of +1, by 0.58 eV in PBEsol. Its other charges were started only there, and on another site its levels may differ.", "The remaining notes are on the crystal's structure and ground state.", "The gap in r²SCAN is typically 20 to 30% too narrow, by our tests."], "caution": "Some of these results are doubtful; see the notes after them.", "structure": {"cell": {"a": 7.018, "b": 4.798, "c": 4.939}, "sites": [["Al", "8d", 0.1093, 0.2479, 0.031], ["O", "4c", 0, 0.9501, 0.25], ["O", "8d", 0.1541, 0.393, 0.3981]], "relaxed_in": "r²SCAN", "starting_structure": "a calculated one from the Materials Project"}, "values": {"host_band_gap_eV": 7.49, "stable_charges": [1, 0], "further_charges_may_be_stable": true, "transition_levels": [{"charges": "+1/0", "above_valence_band_eV": null, "below_conduction_band_eV": null}], "formation_energy_with_fermi_level_at_valence_band_top_eV": {"+1": -0.68, "0": null, "-1": 14.58}, "formation_energy_with_fermi_level_in_mid_gap_eV": 3.06, "growth_for_these_energies": {"favours_the_defect": "most", "chemical_potentials_from_elements_at_0_K_eV": {"Cl": -2.55, "O": -5.34}, "in_equilibrium_with": ["elemental Al", "solid AlOCl from the Materials Project"]}}, "ground_state": {"method": "r²SCAN", "program": "our DFT code", "energy_above_hull_meV_per_atom": 101, "magnetic_order": "none"}, "notes_on_the_results": {"notes": ["Aligned by the mean electrostatic potential, HSE06's valence-band top lies 0.89 eV below r²SCAN's, and its conduction-band bottom 0.02 eV above r²SCAN's, whose gap is 6.57 eV with the supercell's settings. Unless it is said below, a deep level stays put while those edges move, so its depth changes by that edge's shift.", "The level (+1/0) isn't settled: at a charge of 0, the search for a trapped electron found only one that has at most a quarter of its orbital on any one atom, and whose depth this method can't give. Such a carrier can still be a small polaron that one atom shares with its neighbours. By r²SCAN or r²SCAN+rVV10, with the self-interaction taken out, most that we examined had over two thirds of their orbital on seven atoms. It isn't known whether the defect can turn negative.", "At a charge of +1, it has 4 Al at 2.15 to 2.27 Å and 2 O at 2.53 to 2.57 Å, where O had 4 Al at 1.87 to 2.01 Å and 2 O at 2.49 to 2.55 Å.", "At a charge of −1 it or the atoms near it can rearrange, but the best such structure that was found misses being stable by 0.32 eV where it comes nearest: it has 4 Al at 2.18 to 2.32 Å and 4 O at 2.63 to 2.66 Å, where O had 4 Al at 1.87 to 2.01 Å and 4 O at 2.49 to 2.75 Å, and one Al atom has moved 0.8 Å away from the defect's site.", "At a charge of −1 the extra electrons spread widely from each of the search's usual starting structures that settled in PBEsol, whose conduction band lies too low. So four distorted starting structures were relaxed again at a k-point where that band lies 0.82 eV higher. The lowest structure that kept those electrons localised was relaxed in r²SCAN at the usual k-point, and kept them there too.", "These further numbers aren't settled. A state at a charge of 0 isn't counted, since a carrier might trap itself more deeply. If it is counted, then by r²SCAN's own states, at +1, 0 and −1, (+1/0) lies 0.53 eV inside the conduction band. At a charge of 0 the search for a trapped electron found one that is bound by 0.37 eV, but only 18% of it lies on its leading atom. The distortion that traps the electron costs 2.87 eV, so that its light would peak at 4.26 eV.", "These numbers aren't settled, and are only for information. With the Fermi level at the valence-band top, the formation energy came out at 6.77 eV or less at a charge of 0. A bound isn't a run's energy, but that of the next charge with a weakly bound carrier added.", "Cl₂ and O₂ are taken as no richer than at 1000 K and 1 bar, and all else is at 0 K. With the Fermi level less than 0.68 eV above the valence-band top its energy is below zero, so it would form until it had pushed the Fermi level back.", "Only the nearest neighbours are listed, so longer bonds may be left out. HSE06 often makes so wide a gap too narrow, by a few tenths of an eV or, in the widest, by over 2 eV, so levels may lie further from one edge or both than is given, and one just inside the true gap may be missed. The edges' error also passes into the formation energies of charged states, and of those with a shallow or localised carrier.", "The remaining notes are on the crystal's structure and ground state.", "The crystal lies 101 meV per atom above another structure of this formula, a measured one (COD 2300448) in space group R-3c."]}, "run_times": {"this_property": ["Our DFT code, r²SCAN single point (20 atoms, 72 k-points): 9 s on 4 vCPUs (Intel Xeon Platinum 8375C).", "Our DFT code, HSE06 single point (20 atoms, 32 k-points): 9 s on 16 vCPUs (AMD EPYC).", "Our DFT code, r²SCAN single point with band energies (20 atoms, 96 k-points, bands at 4 k-points): 6 s on 16 vCPUs (AMD EPYC).", "Our DFT code, r²SCAN DFPT Γ-point phonons, permittivity and Born charges with their ground state (20 atoms, 72 k-points, further k-points of its own for the field's response): 20 s on 16 vCPUs (AMD EPYC).", "pydefect, finite-size charge corrections, 16 runs: 2 to 3 s each on 4 vCPUs (AMD EPYC), summing to 45 s.", "Its runs, timed or not, include those on the perfect crystal, and any on an element, but not those behind its hull of competing phases."]}}